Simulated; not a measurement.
{"formula": "Nd5As2O10Cl", "space_group": "C2/m", "property": "dielectric response", "method": {"name": "r²SCAN perturbation theory, at 0 K", "program": "our DFT code", "known_error": "In our tests against measurements, in r²SCAN, electronic permittivities of main-group and closed-shell compounds were typically 4% too high (65 crystals), and static ones from 20 to 40 were 16% off (20, mostly measured at room temperature); in oxides with 4f in the core, three electronic ones were within 7% and four static ones under 30 were 1 to 22% off."}, "notes": ["The indices and the reflectance, at normal incidence, hold well below the gap and above the vibrations, and the polarisability is by Clausius and Mossotti's relation. A single permittivity is a mean over directions, and the single index and the reflectance follow from the mean electronic permittivity. The principal indices are listed lowest first, and the birefringence is their spread.", "Tensors have x along a and y in the plane of a and b, and a Born tensor is that of the atom at its site's listed position, with a row for each direction of the field. An element's sites are numbered in the structure's order.", "The listed frequencies are harmonic, at Γ and transverse, with each degenerate set given once. Stability away from Γ wasn't calculated.", "The remaining notes are on the crystal's structure and ground state.", "Nd is calculated as trivalent, with its 4f electrons held in the core, so their moment and levels are left out. Its PAW file is pslibrary's, regenerated with an added f projector that was set by agreement with VASP.", "The gap in r²SCAN is usually too narrow, but the 4f levels that are left out, above all Pr's and Tb's, can really lie inside a wide gap, and make the real one narrower still."], "structure": {"cell": {"a": 12.483, "b": 5.695, "c": 9.069, "beta": 116.65}, "sites": [["Nd", "2a", 0, 0, 0], ["Nd", "4i", 0.2525, 0, 0.8703], ["Nd", "4i", 0.5015, 0, 0.2936], ["As", "4i", 0.2159, 0, 0.3911], ["O", "4i", 0.3587, 0, 0.3962], ["O", "8j", 0.1199, 0.2536, 0.9153], ["O", "8j", 0.1424, 0.2333, 0.2474], ["Cl", "2c", 0, 0, 0.5]], "relaxed_in": "r²SCAN", "starting_structure": "a calculated one from the Materials Project"}, "values": {"static_permittivity": 21.8, "electronic_permittivity": 4.09, "ionic_permittivity": 17.8, "refractive_index": 2.02, "principal_refractive_indices": [1.973, 2.032, 2.06], "birefringence": 0.087, "reflectance_below_the_gap": 0.114, "electronic_polarisability_Å3_per_formula_unit": 34.9, "static_permittivity_tensor": [[13.5, 0, 2.7], [0, 29.0, 0], [2.7, 0, 23.0]], "electronic_permittivity_tensor": [[4.15, 0, 0.16], [0, 4.13, 0], [0.16, 0, 3.99]], "born_charges_e": [{"site": "Nd1", "mean": 4.06, "tensor": [[4.49, 0, -0.1], [0, 3.51, 0], [-0.01, 0, 4.17]]}, {"site": "Nd2", "mean": 3.89, "tensor": [[3.84, 0, -0.01], [0, 4.32, 0], [-0.05, 0, 3.5]]}, {"site": "Nd3", "mean": 4.09, "tensor": [[4.25, 0, 0.34], [0, 3.88, 0], [0.53, 0, 4.15]]}, {"site": "As", "mean": 2.7, "tensor": [[2.97, 0, 0.62], [0, 2.78, 0], [0.51, 0, 2.35]]}, {"site": "O1", "mean": -2.28, "tensor": [[-3.97, 0, 0.27], [0, -1.11, 0], [-0.22, 0, -1.77]]}, {"site": "O2", "mean": -2.55, "tensor": [[-2.47, 0.01, -0.21], [0.07, -2.78, 0.11], [-0.27, 0.16, -2.4]]}, {"site": "O3", "mean": -2.3, "tensor": [[-1.83, 0.41, -0.37], [0.14, -2.69, 0.81], [-0.13, 0.45, -2.37]]}, {"site": "Cl", "mean": -1.48, "tensor": [[-1.48, 0, 0], [0, -1.38, 0], [0.09, 0, -1.59]]}], "infrared_active_frequencies_cm-1": [45, 46, 108, 110, 113, 140, 144, 150, 162, 179, 197, 213, 214, 257, 267, 299, 314, 335, 335, 396, 401, 424, 481, 547, 556, 615, 723], "permittivity_that_each_adds": [6.22, 4.25, 0.5, 0.0, 0.12, 0.05, 0.03, 0.32, 0.05, 0.56, 0.27, 0.0, 0.45, 0.12, 0.93, 0.71, 0.06, 0.67, 0.88, 0.11, 0.37, 0.23, 0.19, 0.0, 0.3, 0.27, 0.09], "other_optical_frequencies_cm-1": [85, 95, 116, 137, 154, 160, 178, 200, 204, 205, 247, 262, 324, 334, 370, 372, 385, 438, 457, 518, 554, 565, 643, 756], "highest_polar_longitudinal_frequency_cm-1": 767}, "ground_state": {"method": "r²SCAN", "program": "our DFT code", "energy_above_hull_meV_per_atom": 0, "magnetic_order_without_4f_moments": "none"}, "notes_on_the_results": {"notes": ["Of the 17.8 that the ions add to the mean permittivity, 6.22 comes from the vibration at 45 cm⁻¹ (kinetic energy 58% Cl, 27% O and 13% Nd) and 4.25 from that at 46 cm⁻¹ (93% Cl). The polar vibrations' mean frequency, weighted by what each adds and taken over inverse squares, is 59 cm⁻¹.", "The lowest optical vibration's kinetic energy is 58% Cl, 27% O and 13% Nd, and the highest one's 91% O.", "The structure's symmetry forbids piezoelectricity."]}, "run_times": {"this_property": ["Our DFT code, r²SCAN DFPT Γ-point phonons, permittivity and Born charges with their ground state (18 atoms, 36 k-points, 96-point k-mesh for the field's response in a reduced basis): 12 min on 16 vCPUs (AMD EPYC)."]}}